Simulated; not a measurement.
{"formula": "Ta2FePt", "space_group": "P4/mmm", "property": "magnetocrystalline anisotropy and orbital moments", "method": {"name": "r²SCAN with spin–orbit coupling, in the projected form, by second variation, summed by tetrahedra", "program": "dft", "known_error": "On 20 ferromagnetic metals in our tests, given their measured structures and orders, it had the measured easy direction for 16 and the anisotropy constant within a factor of two for 10, but another order can reverse its sign. r²SCAN has no unique form for spins that can tilt. On 60 random magnets with small cells, in the DFT code but with smearing, older PAW data and coarser k-meshes, the spin–orbit part in its multicollinear form, which we trust less, differed from the projected form's by a median of 21%, and had the other sign for 6. In the projected form, second variation came within 10% of self-consistent runs for 56 of the 58 of those that had both."}, "notes": ["In the calculated order, spins are opposed in all of the Fe–Fe pairs at 2.87 Å and in none at 4.06 Å. The real crystal's pattern can be another.", "With so heavy an element, second variation can be a third off a self-consistent result.", "The anisotropy is for 0 K, and includes the dipolar energy. We haven't tested the orbital moments against measurements.", "The remaining notes are on the crystal's structure and ground state.", "r²SCAN puts the magnetic metals Cr, Fe and Co too low in energy beside many of their compounds, so one that has been made can seem unstable, most of all where that element is among its competing phases.", "r²SCAN can give a metal moments that are too large, or that the real one lacks, and can choose the wrong order."], "values": {"anisotropy_constant_MJ_per_m3": -1.31, "anisotropy_energy_meV_per_magnetic_atom": -0.5, "easy_plane_at_right_angles_to": "c", "direction_is_clear_of_the_k_point_error": true, "orbital_moments_μB": {"spins along c": {"Fe": 0.056, "Pt": 0.005}, "spins along a": {"Fe": 0.053, "Pt": 0.023}}}, "structure": {"cell": {"a": 2.868, "c": 7.431}, "sites": [["Ta", "2g", 0, 0, 0.2256], ["Fe", "1c", 0.5, 0.5, 0], ["Pt", "1d", 0.5, 0.5, 0.5]], "relaxed_in": "r²SCAN", "starting_structure": "a calculated one from the Alexandria database"}, "ground_state": {"method": "r²SCAN", "program": "dft", "energy_above_hull_meV_per_atom": 111, "magnetic_order": "antiferromagnetic"}, "notes_on_the_results": {"notes": ["Spin–orbit coupling is added to the collinear state by second variation. In r²SCAN the spin moments within atomic spheres are Fe ±1.62, Pt ±0.05 μB.", "The spins lie in the plane at right angles to c. Along c they cost 0.50 meV per magnetic atom more, so K = −1.31 MJ/m³, to within about 0.07 from the k-points and how they are summed.", "In meV per magnetic atom, the energy along a less that along c is made of −0.50 from spin–orbit coupling in second variation with smearing, −0.01 from removing the smearing and +0.01 from the dipolar fields between the atoms (without a sample's shape). Half the change in each element's spin–orbit energy is Ta −0.29, Fe +0.00, Pt −0.15. That splits what two elements cause together equally between them, and would add up to the first part if second order were exact.", "Orbital moments are means over a site's atoms, projected on orthogonalised (Löwdin) atomic orbitals, in second variation, and positive where parallel to the atom's spin.", "The dipolar part is summed over the spin density of the run without spin–orbit coupling. It leaves out each atom's field on itself, taking an atom to be all the points that lie nearest to it.", "In its projected form, r²SCAN sees the spin density only along the direction that is being tested, so a tilt of the spins away from that direction has no exchange field.", "The finest k-mesh has 3,240 points. The directions' energies are summed on it by tetrahedra, which have no smearing but converge more slowly with the k-mesh. The density, the spin and orbital moments and the elements' shares have a Gaussian smearing of 0.1 eV. The PAW data and the cutoff, of 627 eV, are the defaults of the DFT code."]}, "run_times": {"this_property": ["r²SCAN single point (8 atoms, 405 k-points, spin-polarised): 31 s on 4 vCPUs (Intel Xeon).", "NumPy and SciPy, dipolar sum over the spin density: 4 s on 4 vCPUs (Intel Xeon).", "r²SCAN single point with force-theorem magnetic anisotropy, continued from the converged state (8 atoms, 405 k-points, 3,240-point k-mesh for the non-self-consistent bands, spin-polarised): 5.5 min on 4 vCPUs (Intel Xeon).", "Together these used 24 vCPU-minutes."]}}